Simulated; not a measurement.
{"formula": "CaCu2F6", "space_group": "C2/m", "property": "relaxed structure and formation energy", "method": {"name": "r²SCAN", "program": "dft", "known_error": "On oxides and halides in our tests, it missed measured formation enthalpies by 0.07 eV per atom and volumes by 1% on average. Its competing phases and elements may have used any of our builds. Put on one zero, their energies agreed within 0.13 meV per atom in nine of ten, but about one magnetic run in fifty ended in another state."}, "notes": ["The hull is built from a list of measured and predicted phases of these elements, in the same method. Most of those were relaxed by a learned potential and then loosely by DFT, which in a few left the potential's cell as it was.", "In our tests the cohesive energies of 22 transition metals missed by 0.4 eV per atom on average, and a compound carries its elements' errors in proportion.", "A label such as F1 counts that element's sites, in the structure's order.", "The formation energy is relative to fcc Ca, fcc Cu and F₂ molecules.", "Our list of phases has no other structure of this formula, so none was compared.", "Its gap is called direct or indirect in the zone of the magnetic cell, which is twice as large as the crystal's primitive cell and folds its bands.", "r²SCAN can choose the wrong magnetic order, or give one to a crystal that really has none."], "caution": "Some of these results are doubtful; see the notes after them.", "structure": {"cell": {"a": 10.627, "b": 3.816, "c": 7.186, "beta": 123.77}, "sites": [["Ca", "2a", 0, 0, 0], ["Cu", "4i", 0.175, 0, 0.6083], ["F", "4i", -0.0009, 0, 0.6863], ["F", "4i", 0.2949, 0, 0.3909], ["F", "4i", 0.3513, 0, 0.899]], "relaxed_in": "r²SCAN", "before_relaxation": {"source": "a calculated one from the Alexandria database", "space_group": "C2/m", "cell": {"a": 10.895, "b": 3.856, "c": 7.24, "beta": 124.34}, "sites": [["Ca", "2a", 0, 0, 0], ["Cu", "4i", 0.1739, 0, 0.6113], ["F", "4i", 0.0036, 0, 0.6877], ["F", "4i", 0.2865, 0, 0.3922], ["F", "4i", 0.3531, 0, 0.906]]}}, "values": {"formation_energy_eV_per_atom": -2.603, "energy_above_hull_meV_per_atom": 48, "cohesive_energy_eV_per_atom": 4.29, "band_gap_eV": 1.66, "gap_is_direct": false, "least_direct_gap_eV": 1.67, "density_g_per_cm3": 3.85, "volume_Å3_per_atom": 13.46, "magnetic_order": "antiferromagnetic", "kind_of_order_is_decided_in_this_method": true, "net_moment_μB_per_formula_unit": 0.0, "dimensions_of_bonding": 3, "is_polar": false, "nearest_neighbours_Å": {"Cu–F": 1.88, "Ca–F": 2.25}, "neighbours": {"Ca": "8 F (2 at 2.25, 4 at 2.32 and 2 at 2.81 Å)", "Cu": "6 F (4 at 1.88 to 1.93, 1 at 2.23 and 1 at 2.51 Å) [CuF₆ octahedron, uneven bonds, angles 80 to 100°]", "F1": "2 Cu at 1.88 and 2.23 Å and 1 Ca at 2.25 Å", "F2": "3 Cu (2 at 1.93 and 1 at 2.51 Å, the nearest two 161° apart) and 1 Ca at 2.81 Å", "F3": "1 Cu at 1.88 Å and 2 Ca at 2.32 Å"}, "shortest_distances_of_other_pairs_Å": {"Cu–Cu": 3.13, "Ca–Cu": 3.56, "Ca–Ca": 3.82}, "lowest_mixture_of_other_formulas": [{"formula": "CaCuF4", "space_group": "I4/mcm", "share_of_atoms": 0.667, "formation_energy_eV_per_atom": -3.06, "structure_is_from": "the Materials Project"}, {"formula": "CuF2", "space_group": "P2_1/c", "share_of_atoms": 0.333, "formation_energy_eV_per_atom": -1.833, "structure_is_from": "the Materials Project"}], "energy_above_that_mixture_meV_per_atom": 48}, "notes_on_the_results": {"notes": ["DFT reaches this structure both by itself and after a learned potential has taken the relaxation's first steps. No distortion of lower symmetry was looked for, except any that an order of spins or orbitals brings, so the crystal may be unstable against one.", "Through its 8 F, Ca shares edges with 2 Ca and 6 Cu, and corners with 2 Cu. Through its 6 F, Cu shares edges with 3 Ca and 3 Cu, and corners with 1 Ca and 2 Cu (Cu–F–Cu 161°).", "Without a U, the gap in r²SCAN of a compound with moments on an open d shell can be several times too narrow."]}, "run_times": {"relaxation_and_ground_state": ["The learned potential PET-MAD, first guess at the structure, which DFT may not use (9 atoms): 17 s on 4 vCPUs (AMD EPYC).", "r²SCAN single point, 7 runs (9 atoms): from 7 s (160 k-points, light settings) to 17 s (160 k-points, spin-polarised, light settings) on 4 vCPUs (AMD EPYC), summing to 86 s.", "r²SCAN single point, 13 runs (spin-polarised): from 8 s (9 atoms, 360 k-points) to 24 s (18 atoms, 180 k-points) on 16 vCPUs (AMD EPYC), summing to 2.4 min.", "r²SCAN relaxation, 4 runs (spin-polarised): from 8 s (9 atoms, 160 k-points, 2 steps) to 16 s (18 atoms, 48 k-points, 6 steps) on 16 vCPUs (AMD EPYC), summing to 46 s.", "r²SCAN single point with band energies, 2 runs (18 atoms, 180 k-points, spin-polarised): 26 s (bands at 38 k-points) and 38 s (bands at 156 k-points) on 16 vCPUs (AMD EPYC).", "Together these used 74 vCPU-minutes."]}}